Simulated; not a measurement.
{"property": "formation energy and charge levels of a defect in a 2D semiconductor or insulator", "host": "monolayer GaSe (GaSe type)", "formula": "GaSe", "defect": "H on a site of Se", "symbol": "H_Se", "series": ["Atoms on a site of Se, in monolayer GaSe, with what is put in changing", "Monolayers with H on the site of an anion, with the host changing"], "method": "Plane-wave PAW DFT in our DFT code, on a free-standing monolayer that repeats only in its plane, with no symmetry and no vibrations. r²SCAN+rVV10 made 64 rough relaxations in a cell of 48 sites at one k-point, from different sites, remade bonds, random moves and net spins, and from the lowest neutral shapes among 120 relaxations in the learned potential PET-MAD and in another. r²SCAN+rVV10 relaxed the lowest few at each charge in the main cell of 144 sites at Γ, and HSE06, which has no dispersion here, relaxed the lowest few of those, and each charge's shape at the next. r²SCAN+rVV10 also tried HSE06's lowest. rev-vdW-DF2 relaxed only r²SCAN+rVV10's lowest, or failing that HSE06's. Each of these three functionals has its own lattice, which is held. Forces were brought under 0.025 eV/Å. The charges from −2 to +2 were tried. The screened hybrid is a single point on HSE06's structure. It is r²SCAN with a share of exact exchange that follows the sheet's calculated screening, from 13% at short range to 100% at long range. Spin–orbit coupling is only in the values that name it, which are single points with any moment along the normal. Each listed charge's lowest state in the main cell was tested by our DFT code's search for lower electronic states. A charged cell is corrected to a lone defect by our own form of the dielectric-slab correction (after Komsa and others, Phys. Rev. X 4, 031044), with r²SCAN+rVV10's static polarisabilities and the far atoms' potentials. The large cell has 256 sites.", "lab_check_and_known_error": "This kind missed its lab check for levels, sites and ionisation energies, and passed it for the type of doping. The levels were measured by tunnelling in Mo and W dichalcogenides on substrates, while these sheets are free, and are themselves uncertain by 0.1 to 0.35 eV. With spin–orbit shifts added, HSE06's one-electron levels missed 21 measured depths by 0.30 eV on average (14% of the gap, against a mark of 10%), mostly by being shallower, and ordered 87% of clearly different pairs rightly. Its charge transition levels missed 12 by 0.29 eV (15%), the screened hybrid's by 0.27 (14%), and both ordered only 55% rightly. HSE06 had the measured type of doping in 24 of 26 cases, and the site, shape or spin in 10 of 14, some of them measured on thicker crystals, and two hosts' ionisation energies missed by 3% on average. Before doubtful measurements were set aside those were 25 of 29, 10 of 15 and, for three hosts, 6%. No formation energy was checked against a measurement. In r²SCAN+rVV10, and mostly in Mo and W dichalcogenides, a cell about twice as large moved formation energies and levels by 0.02 eV on average (under 1% of the mean energy or gap), though a shallow carrier's can move by 0.2. In that functional VASP repeated 49 formation energies to 0.02 eV on average (0.7% of their mean size), and 99 levels to under 0.01 eV (0.3% of the gap). In 59 cases from across this kind, a search with three times the starts found an HSE06 state that was over 0.1 eV lower (4% of a typical gap) at 10 of 195 charges, by up to 0.85 eV, though at none in a Mo or W dichalcogenide.", "definitions": "A defect counts as named while its guests stay near their sites and no other atom leaves its own by most of a bond. Other defects of the same atoms, such as swaps, weren't searched in full. Charge transition levels are thermodynamic, between the lowest shapes and spins found at each charge, and include the weakly screened energy of charging a sheet in vacuum. Of the band gaps, only the screened hybrid's and G₀W₀'s have that energy too, so a level just beyond another method's edge (a negative depth) can be inside a free sheet's gap. The screened hybrid's depths can be a few tenths of an eV too large, as its gap is mostly wider than G₀W₀'s and lacks spin–orbit coupling. A substrate or a dielectric would narrow the gap, and make donors and acceptors shallower. A carrier spreads over the cell if its mean weight on the outer half of the atoms is over 60% of that on all. A charge that is only such a carrier isn't counted, and a method that doesn't hold a charge has no value for its levels. A defect that is positive at mid-gap acts as a donor, and one that is negative as an acceptor, while a neutral one may still be a deep trap. There two charges are given where a level lies within 0.1 eV, and a neutral defect's spread carrier counts as given up. The screening length is 2π times the in-plane polarisability. One-electron levels are Kohn–Sham eigenvalues above that method's valence band, aligned by the far atoms with no charge correction. They're among the ten bands on either side of the last filled one, less those that spread over the cell. Without spin or spin–orbit coupling each holds two electrons. HSE06's solid reservoirs have r²SCAN+rVV10's cells, which are scaled to its own minimum unless they hold layers, chains or molecules. In a limit that is rich in one of the host's elements, the monolayer sets the other's, and no further compound is considered. A method in which the monolayer is unstable against its elements has no such limits. Heights count from the bent sheet, and nearest atoms are in Å from the defect's middle, with z along the normal. Moments are Hirshfeld's. A small v is a vacancy.", "notes": ["H_Se(0) is counted, in r²SCAN+rVV10 and the runs that start from it, with another shape. There: One H lies 0.64 Å inwards and 0.76 Å sideways from a site of Se, with 1 Ga at 1.67 Å. From it, that site's other neighbours are 2 Ga at 1.98 and 2.84 Å. Around a taken site of Se, Ga–Ga has closed from 3.75 to 3.14 Å.", "At the charge +2, r²SCAN+rVV10 didn't hold a further hole at the defect.", "In r²SCAN+rVV10 the level to the charge -2 lies well inside the conduction band, and isn't listed."], "host_values": {"lattice_constants_Å": {"HSE06": [3.776], "r²SCAN+rVV10": [3.751], "rev-vdW-DF2": [3.793]}, "bonds_in_HSE06_Å": {"Ga–Ga": [2.46], "Ga–Se": [2.47]}, "band_gap_eV": {"HSE06": 2.85, "screened hybrid": 3.74, "r²SCAN+rVV10": 2.59, "rev-vdW-DF2": 1.86, "r²SCAN+rVV10 with spin–orbit coupling": 2.57, "G₀W₀ from r²SCAN, on HSE06's structure": 3.68}, "valence_band_from_the_vacuum_eV": {"HSE06": -6.31, "screened hybrid": -6.79, "r²SCAN+rVV10": -6.08, "rev-vdW-DF2": -6.02, "r²SCAN+rVV10 with spin–orbit coupling": -6.06}, "static_screening_length_in_r²SCAN+rVV10_Å": 37.5, "carriers_trapped_by_the_perfect_sheet": {"about": "In the same cells and methods, the sheet with no defect was searched for a pair of holes or of electrons that traps itself, from joined atoms and broken bonds, and in HSE06 for a single carrier, from a few distortions. A positive depth means that they are lower trapped than in the band, and a negative one that the state is metastable. No barrier to trapping was calculated, and none of this was checked against a measurement.", "states": [{"carriers": "two electrons", "structure_in_HSE06": "One Ga lies 0.44 Å inwards and 0.91 Å sideways from a site of Ga, with 2 Ga at 2.42 and 2.65 Å and 2 Se at 2.49 Å. From it, that site's other neighbours are 1 Se at 3.48 Å. One Ga lies 0.45 Å inwards and 0.92 Å sideways from a site of Ga, with 2 Ga at 2.42 and 2.65 Å and 2 Se at 2.48 and 2.50 Å. From it, that site's other neighbours are 1 Se at 3.50 Å. Those two sites are 4.51 Å apart.", "transition": "(0/-2)", "below_the_conduction_band_eV": {"HSE06": -0.55, "screened hybrid": -0.11, "r²SCAN+rVV10": -0.57}}, {"carriers": "a hole", "structure_in_HSE06": "No bond is made or broken. The largest moment is 0.08 μB, on Se.", "transition": "(+1/0)", "above_the_valence_band_eV": {"HSE06": -0.27, "screened hybrid": 0.17}}, {"carriers": "two holes", "structure_in_HSE06": "Of the host's atoms, these have drawn apart: Ga–Ga from 2.46 to 4.26 Å.", "transition": "(+2/0)", "above_the_valence_band_eV": {"HSE06": -0.57, "screened hybrid": -0.21, "r²SCAN+rVV10": -0.91}}]}, "formation_energy_eV_per_formula_unit": {"HSE06": -1.42, "r²SCAN+rVV10": -1.26, "rev-vdW-DF2": -1.06}}, "formation_energy_when_neutral_eV": {"caution": "Some of these results are doubtful; see the notes after them.", "from H₂ gas and solid Se (P3_121)": {"HSE06": 3.29, "r²SCAN+rVV10": 3.19, "rev-vdW-DF2": 2.83, "r²SCAN+rVV10 in the large cell": 3.2}, "on the two limits": "They are lower bounds, since a guest's own compounds with the host's elements may form first, which can raise them by several eV.", "Ga-rich, with H from H₂ gas": {"HSE06": 1.87, "r²SCAN+rVV10": 1.93, "rev-vdW-DF2": 1.78}, "Se-rich, with H from H₂ gas": {"HSE06": 3.29, "r²SCAN+rVV10": 3.19, "rev-vdW-DF2": 2.83}, "notes_on_the_results": {"caution": ["At the charge 0, r²SCAN+rVV10 has another shape or spin than HSE06, and rev-vdW-DF2 starts from that."]}}, "charge_with_the_Fermi_level_at_mid_gap": {"HSE06": "+1 or 0", "screened hybrid": "+1 or 0", "r²SCAN+rVV10": "0 or -1", "rev-vdW-DF2": "+1 or 0"}, "charges_stable_within_the_gap": {"HSE06": [1, 0, -1], "screened hybrid": [1, 0, -1]}, "charge_transition_levels": [{"transition": "(+1/0)", "caution": "Some of these results are doubtful; see the notes after them.", "from_the_vacuum_eV": {"HSE06": -4.88, "screened hybrid": -4.98, "r²SCAN+rVV10": -4.97, "rev-vdW-DF2": -5.05, "r²SCAN+rVV10 with spin–orbit coupling": -4.97, "r²SCAN+rVV10 in the large cell": -4.99}, "above_the_valence_band_eV": {"HSE06": 1.43, "screened hybrid": 1.81, "r²SCAN+rVV10": 1.11, "rev-vdW-DF2": 0.96, "r²SCAN+rVV10 with spin–orbit coupling": 1.09, "r²SCAN+rVV10 in the large cell": 1.09}, "below_the_conduction_band_eV": {"HSE06": 1.41, "screened hybrid": 1.92, "r²SCAN+rVV10": 1.48, "rev-vdW-DF2": 0.9, "r²SCAN+rVV10 with spin–orbit coupling": 1.48, "r²SCAN+rVV10 in the large cell": 1.5}, "notes_on_the_results": {"caution": ["At the charge 0, r²SCAN+rVV10 has another shape or spin than HSE06, and rev-vdW-DF2 starts from that."]}}, {"transition": "(0/-1)", "caution": "Some of these results are doubtful; see the notes after them.", "from_the_vacuum_eV": {"HSE06": -4.74, "screened hybrid": -4.79, "r²SCAN+rVV10": -4.71, "rev-vdW-DF2": -4.85, "r²SCAN+rVV10 with spin–orbit coupling": -4.71, "r²SCAN+rVV10 in the large cell": -4.73}, "above_the_valence_band_eV": {"HSE06": 1.58, "screened hybrid": 2.01, "r²SCAN+rVV10": 1.37, "rev-vdW-DF2": 1.17, "r²SCAN+rVV10 with spin–orbit coupling": 1.35, "r²SCAN+rVV10 in the large cell": 1.35}, "below_the_conduction_band_eV": {"HSE06": 1.27, "screened hybrid": 1.73, "r²SCAN+rVV10": 1.22, "rev-vdW-DF2": 0.69, "r²SCAN+rVV10 with spin–orbit coupling": 1.22, "r²SCAN+rVV10 in the large cell": 1.24}, "notes_on_the_results": {"caution": ["At the charge 0, r²SCAN+rVV10 has another shape or spin than HSE06, and rev-vdW-DF2 starts from that."]}}], "agreement_of_the_methods": "HSE06, r²SCAN+rVV10 and rev-vdW-DF2 agree on the sign of the formation energy from the elements, and span 0.46 eV, or 14% of the largest. HSE06, screened hybrid, r²SCAN+rVV10 and rev-vdW-DF2 agree on its charge at mid-gap, though a level lies close to there. From the vacuum, the 4 functionals' (+1/0) levels span 0.17 eV, or 6% of HSE06's gap. From the vacuum, the 4 functionals' (0/-1) levels span 0.14 eV, or 5% of HSE06's gap.", "states": [{"charge": 1, "method": "HSE06", "net_spin_μB": 0, "structure": "One H lies 0.76 Å inwards and 0.66 Å sideways from a site of Se, with 2 Ga at 1.86 Å. From it, that site's other neighbours are 1 Ga at 3.29 Å.", "Bader_charges_e": ["H -0.46"], "one_electron_levels_in_the_gap_eV": {"HSE06": ["2.21: empty, 65% on Ga, 28% on Se, 6% on H", "2.39: empty, 54% on Ga, 33% on Se, 13% on H"], "r²SCAN+rVV10 with spin–orbit coupling": ["1.75 (×2): empty", "1.94 (×2): empty", "2.45 (×2): empty"]}, "charge_correction_eV": 0.73, "nearest_atoms": ["H 0.00 0.00 1.53", "Ga 1.32 1.24 1.09", "Ga -0.41 -1.76 1.09", "Ga -2.81 1.62 0.97", "Se 3.18 0.28 2.33", "Se 1.34 -2.90 2.33", "Ga 1.33 1.38 -1.36", "Ga -0.53 -1.84 -1.36", "Se 1.23 3.41 2.30", "Se -2.34 -2.77 2.30", "Se -2.48 3.57 2.33", "Se -4.33 0.36 2.33", "Ga 3.27 -1.89 1.17"]}, {"charge": 0, "method": "HSE06", "net_spin_μB": 1, "structure": "One H lies 0.55 Å inwards and 0.70 Å sideways from a site of Se, with 1 Ga at 1.61 Å. From it, that site's other neighbours are 2 Ga at 2.53 and 2.57 Å. Around a taken site of Se, Ga–Ga has closed from 3.78 to 3.20 Å.", "largest_moments_μB": ["Ga 0.21", "Ga 0.21", "Ga 0.06", "Ga 0.06", "Ga 0.06"], "Bader_charges_e": ["H -0.42"], "one_electron_levels_in_the_gap_eV": {"HSE06": ["0.01: up, filled, 65% on Se, 35% on Ga", "0.96: up, filled, 58% on Ga, 33% on Se, 9% on H", "2.58: up, empty, 58% on Ga, 35% on Se, 7% on H", "0.01: down, filled, 65% on Se, 35% on Ga", "1.86: down, empty, 61% on Ga, 31% on Se, 8% on H"], "r²SCAN+rVV10 with spin–orbit coupling": ["0.00 (×2): filled", "0.86: filled", "1.52: empty", "2.12: empty", "2.32: empty"]}, "nearest_atoms": ["H 0.00 0.00 1.76", "Ga 0.02 -1.50 1.17", "Ga -1.57 1.88 1.11", "Ga 1.63 1.89 1.11", "Se -1.84 -2.61 2.34", "Se 1.88 -2.61 2.34", "Ga 0.02 -1.55 -1.29", "Se -3.50 0.72 2.28", "Se 3.55 0.72 2.28", "Se -1.82 3.99 2.37", "Se 1.87 3.99 2.37"], "next_states_found": [{"higher_by_eV": {"HSE06": 0.0}, "net_spin_μB": 1, "structure": "One H lies 0.67 Å inwards and 0.85 Å sideways from a site of Se, with 2 Ga at 1.79 and 1.81 Å. From it, that site's other neighbours are 1 Ga at 3.03 Å."}, {"higher_by_eV": {"HSE06": 0.0}, "net_spin_μB": 1, "structure": "One H lies 0.63 Å inwards and 0.76 Å sideways from a site of Se, with 1 Ga at 1.66 Å. From it, that site's other neighbours are 2 Ga at 2.09 and 2.86 Å. Around a taken site of Se, Ga–Ga has closed from 3.78 to 3.21 Å."}]}, {"charge": -1, "method": "HSE06", "net_spin_μB": 0, "structure": "One H lies 0.36 Å inwards and 0.91 Å sideways from a site of Se, with 1 Ga at 1.57 Å. From it, that site's other neighbours are 2 Ga at 2.60 Å. Of the host's atoms, these have drawn together: Ga–Ga from 3.78 to 2.62 Å.", "Bader_charges_e": ["H -0.40"], "one_electron_levels_in_the_gap_eV": {"HSE06": ["0.05: filled, 63% on Se, 36% on Ga", "0.14: filled, 65% on Se, 35% on Ga", "0.84: filled, 57% on Ga, 37% on Se, 6% on H"], "r²SCAN+rVV10 with spin–orbit coupling": ["0.05 (×2): filled", "0.14 (×2): filled", "0.79 (×2): filled"]}, "charge_correction_eV": 0.73, "nearest_atoms": ["H 0.00 0.00 2.01", "Ga -0.01 -1.36 1.24", "Ga 1.29 2.11 1.23", "Ga -1.32 2.12 1.23", "Se 1.87 -2.48 2.37", "Se -1.89 -2.48 2.37", "Se 3.42 0.94 2.31", "Se -3.45 0.94 2.31", "Ga -0.01 -1.31 -1.23"]}], "run_times": ["r²SCAN+rVV10 single point in our DFT code (48 atoms): 17 s on 4 vCPUs (AMD EPYC).", "r²SCAN+rVV10 rough relaxations of the search, up to eight in turn, in our DFT code, 15 runs (48 atoms): 56 to 1,213 s each on 4 vCPUs (AMD EPYC, Intel Xeon).", "relaxations with a learned potential, and not DFT (48 atoms): 7 s on one shared H100.", "relaxations with the learned potential PET-MAD, and not DFT (48 atoms): 125 s on 16 vCPUs (Intel Xeon).", "r²SCAN+rVV10 single point in our DFT code, 5 runs (144 atoms): 81 to 141 s each on 16 vCPUs (AMD EPYC).", "r²SCAN+rVV10 relaxation in our DFT code, 7 runs (144 atoms): 120 to 616 s each on 16 vCPUs (AMD EPYC, Intel Xeon).", "HSE06 single point in our DFT code (144 atoms): 18 s on one H200.", "HSE06 relaxation in our DFT code, 10 runs (144 atoms): 17 to 75 s each on one H200.", "HSE06 search for a lower electronic state in our DFT code (144 atoms): 78 s on one H100.", "r²SCAN+rVV10 search for a lower electronic state in our DFT code, in which at least one calculation stopped for want of memory, 2 runs (144 atoms): 145 to 209 s each on 16 vCPUs (AMD EPYC).", "r²SCAN+rVV10 search for a lower electronic state in our DFT code, 2 runs (144 atoms): 16 to 19 s each on one H200.", "screened hybrid single point in our DFT code (144 atoms): 58 s on one H200.", "screened hybrid single point with a search for a lower electronic state in our DFT code, 3 runs (144 atoms): 76 to 166 s each on one H200.", "rev-vdW-DF2 single point in our DFT code (144 atoms): 75 s on 16 vCPUs (AMD EPYC).", "rev-vdW-DF2 relaxation with a search for a lower electronic state in our DFT code, 3 runs (144 atoms): 105 to 391 s each on 16 vCPUs (AMD EPYC).", "r²SCAN+rVV10 spin–orbit single point in our DFT code (144 atoms): 21 s on one H200.", "r²SCAN+rVV10 spin–orbit single point with a search for a lower electronic state in our DFT code, 2 runs (144 atoms): 23 to 53 s each on one H200.", "r²SCAN+rVV10 single point in our DFT code (256 atoms): 18 s on one H200.", "r²SCAN+rVV10 relaxation in our DFT code, 3 runs (256 atoms): 25 to 38 s each on one H200.", "HSE06 search for a lower electronic state in our DFT code, 3 runs (144 atoms): 60 to 78 s each on one H200.", "r²SCAN+rVV10 search for a lower electronic state in our DFT code, 2 runs (144 atoms): 347 to 372 s each on 16 vCPUs (AMD EPYC).", "r²SCAN+rVV10 spin–orbit single point with a search for a lower electronic state in our DFT code (144 atoms): 20 s on one H100."]}